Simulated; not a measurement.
{"formula": "Y2(CN2)3", "space_group": "C2/m", "property": "quasiparticle band gap", "method": {"name": "G₀W₀ from r²SCAN, without phonons or spin–orbit coupling, but for the values that name the coupling", "program": "dft", "known_error": "In our tests on 44 semiconductors without heavy atoms, none an oxide, G₀W₀ from r²SCAN missed the measured band gap by 0.15 eV on average, and was more often too wide."}, "notes": ["For the gap with spin–orbit coupling, each band edge is moved as the coupling moves it in r²SCAN.", "Excitons absorb light below this gap: by some tens of meV in a covalent semiconductor, by up to several tenths of an eV in an oxide, and by 1 to 4 eV where molecular ions or separate groups, such as NO₂⁻ or VO₄³⁻, hold them.", "The DFT code gives the quasiparticle levels, and our own scripts extrapolate them in plane waves and k-points and interpolate them onto a denser mesh of k-points.", "Coordinates of k are in the reciprocal axes of the conventional cell."], "values": {"band_gap_eV": 4.34, "gap_type": "indirect", "valence_top_at": "zone-boundary point k = (1, 0, 0)", "conduction_bottom_at": "near k = (1, 0.45, 0)", "least_direct_gap_eV": 4.57, "least_direct_gap_at": "near k = (0.99, 0.41, 0)", "numerical_error_eV": 0.09, "quasiparticle_weight_at_valence_top": 0.78, "quasiparticle_weight_at_conduction_bottom": 0.83, "gap_between_the_same_states_in_r²SCAN_eV": 2.78, "gap_between_the_same_states_with_bare_exchange_eV": 10.3, "band_gap_with_spin_orbit_eV": 4.34, "least_direct_gap_with_spin_orbit_eV": 4.57}, "structure": {"cell": {"a": 14.299, "b": 3.779, "c": 5.22, "beta": 95.95}, "sites": [["Y", "4i", 0.1342, 0, 0.5704], ["C", "2a", 0, 0, 0], ["C", "4i", 0.3284, 0, 0.9057], ["N", "4i", 0.0118, 0, 0.2354], ["N", "4i", 0.31, 0, 0.6682], ["N", "4i", 0.3434, 0, 0.1377]], "relaxed_in": "r²SCAN", "starting_structure": "a calculated one from the Materials Cloud three-dimensional crystals database, as copied in the data set Massive Atomic Diversity"}, "ground_state": {"method": "r²SCAN", "program": "dft", "energy_above_hull_meV_per_atom": 0, "band_gap_eV": 2.78, "magnetic_order": "none"}, "notes_on_the_results": {"notes": ["On 64 k-points, with the screening and the empty bands cut off at 100 eV, G₀W₀'s gap is an unconverged 3.95 eV. Extrapolating the mesh, from 36 and 64 points, changes that by −0.01 eV. Extrapolating the basis, by runs with harder PAW files and cutoffs of up to 260 eV on a coarser mesh, and by a remainder that is fitted to higher cutoffs in small cells, changes it by +0.41 eV. An edge lies between the mesh's points, where the correction is interpolated. The numerical error is about ±0.09 eV, mostly from the basis.", "Spin–orbit coupling changes r²SCAN's gap by under 0.02 eV."]}, "run_times": {"this_property": ["G₀W₀@r²SCAN quasiparticle energies with their ground state, 4 runs (11 atoms): from 8 s (2×2×2 k-mesh, 350 bands, 100 eV screening cutoff) to 28 s (2×2×2 k-mesh, 707 bands, 165 eV screening cutoff) on 4 vCPUs (AMD EPYC), summing to 73 s.", "G₀W₀@r²SCAN quasiparticle energies with their ground state, 2 runs (11 atoms): 17 s (64 k-points, 350 bands, 100 eV screening cutoff) and 26 s (2×2×2 k-mesh, 1,367 bands, 260 eV screening cutoff) on 16 vCPUs (AMD EPYC).", "r²SCAN single point with band energies, 2 runs (11 atoms, 72 k-points): 7 s (bands at 28 k-points) and 7 s (bands at 3 k-points) on 4 vCPUs (AMD EPYC).", "r²SCAN+SOC single point with band energies (11 atoms, 72 k-points, with a search for the band edges over many further k-points): 9 s on 16 vCPUs (AMD EPYC).", "Together these used 20 vCPU-minutes."]}}